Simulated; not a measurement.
{"formula": "Mg7Au", "space_group": "Fm-3m", "property": "relaxed structure and formation energy", "method": {"name": "r²SCAN", "program": "dft", "known_error": "On alloys and other crystals with few anions or none in our tests, it missed measured formation enthalpies by 0.05 eV per atom and volumes by 1.5% on average. Its competing phases and elements may have used any of our builds. Put on one zero, their energies agreed within 0.13 meV per atom in nine of ten, but about one magnetic run in fifty ended in another state."}, "notes": ["A learned potential took the relaxation's first steps, and DFT finished it. No distortion of lower symmetry was looked for, except any that an order of spins or orbitals brings, so the crystal may be unstable against one.", "The values with spin–orbit coupling rest on a further run, with no atom moved. All the others leave it out.", "The hull is built from a list of measured and predicted phases of these elements, in the same method. Most of those were relaxed by a learned potential and then loosely by DFT, which in a few left the potential's cell as it was.", "In our tests the cohesive energies of 22 transition metals missed by 0.4 eV per atom on average, and a compound carries its elements' errors in proportion.", "The states at the Fermi level are averaged over about 0.1 eV.", "A label such as Mg1 counts that element's sites, in the structure's order.", "The formation energy is relative to hcp Mg and fcc Au.", "Our list of phases has no other structure of this formula, so none was compared."], "structure": {"cell": {"a": 8.716}, "sites": [["Mg", "4a", 0, 0, 0], ["Mg", "24d", 0, 0.25, 0.25], ["Au", "4b", 0.5, 0.5, 0.5]], "relaxed_in": "r²SCAN", "before_relaxation": {"source": "a calculated one from the Alexandria database", "space_group": "Fm-3m", "cell": {"a": 8.797}, "sites": [["Mg", "4a", 0, 0, 0], ["Mg", "24d", 0, 0.25, 0.25], ["Au", "4b", 0.5, 0.5, 0.5]]}}, "values": {"formation_energy_eV_per_atom": -0.114, "energy_above_hull_meV_per_atom": 103, "cohesive_energy_eV_per_atom": 2.04, "band_gap_eV": 0.0, "states_at_fermi_level_per_eV_per_atom": 0.45, "unenhanced_sommerfeld_coefficient_mJ_per_K2_per_mol_of_atoms": 1.06, "density_g_per_cm3": 3.68, "volume_Å3_per_atom": 20.69, "magnetic_order": "none", "formation_energy_with_spin_orbit_eV_per_atom": -0.116, "band_gap_with_spin_orbit_eV": 0.0, "states_at_fermi_level_with_spin_orbit_per_eV_per_atom": 0.45, "dimensions_of_bonding": 3, "is_polar": false, "nearest_neighbours_Å": {"Mg–Au": 3.08, "Mg–Mg": 3.08}, "neighbours": {"Mg1": "12 Mg at 3.08 Å [cuboctahedron]", "Mg2": "10 Mg at 3.08 Å and 2 Au at 3.08 Å [cuboctahedron]", "Au": "12 Mg at 3.08 Å [cuboctahedron]"}, "lowest_mixture_of_other_formulas": [{"formula": "Mg3Au", "space_group": "P6_3cm", "share_of_atoms": 0.5, "formation_energy_eV_per_atom": -0.434, "structure_is_from": "the Materials Project"}, {"formula": "Mg", "share_of_atoms": 0.5}], "energy_above_that_mixture_meV_per_atom": 103}, "notes_on_the_results": {"notes": ["No moments survive from a start with parallel spins."]}, "run_times": {"relaxation_and_ground_state": ["The learned potential PET-MAD, first guess at the structure, which DFT may not use (8 atoms): 14 s on 4 vCPUs (AMD EPYC).", "r²SCAN single point, 4 runs (8 atoms): from 5 s (8×8×8 k-mesh) to 9 s (6×6×6 k-mesh, spin-polarised, light settings) on 4 vCPUs (AMD EPYC), summing to 29 s.", "r²SCAN relaxation (8 atoms, 6×6×6 k-mesh, 5 steps): 6 s on 4 vCPUs (AMD EPYC).", "r²SCAN single point with band energies (8 atoms, 7×7×7 k-mesh, bands at 68 k-points): 8 s on 4 vCPUs (AMD EPYC).", "r²SCAN single point with density of states (8 atoms, 5×5×5 k-mesh, 10×10×10 k-mesh for the density of states): 6 s on 4 vCPUs (AMD EPYC).", "r²SCAN+SOC single point with density of states (8 atoms, 5×5×5 k-mesh, 10×10×10 k-mesh for the density of states): 10 s on 16 vCPUs (AMD EPYC).", "Together these used 6.9 vCPU-minutes."]}}